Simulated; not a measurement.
{"formula": "La3AuTe2", "space_group": "C2/m", "property": "relaxed structure and formation energy", "method": {"name": "r²SCAN+rVV10", "program": "our DFT code"}, "notes": ["A learned potential took the relaxation's first steps, and DFT finished it. No distortion of lower symmetry was looked for, except any that an order of spins or orbitals brings, so the crystal may be unstable against one.", "The values with spin–orbit coupling rest on a further run, with no atom moved. All the others leave it out. In our tests on six compounds, our DFT code and VASP differed by 0.01 eV per atom on average in the coupling's effect on the formation energy.", "The hull is built from a list of measured and predicted phases of these elements, in the same method. Most of those were relaxed by a learned potential and then loosely by DFT, which in a few left the potential's cell as it was.", "In our tests the cohesive energies of 22 transition metals missed by 0.4 eV per atom on average, and a compound carries its elements' errors in proportion.", "The states at the Fermi level are averaged over about 0.1 eV.", "A label such as La1 counts that element's sites, in the structure's order.", "The formation energy is relative to double hcp La, fcc Au and trigonal Te.", "Our list of phases has no other structure of this formula, so none was compared."], "structure": {"cell": {"a": 7.737, "b": 13.385, "c": 7.985, "beta": 108.92}, "sites": [["La", "4i", 0.2686, 0, 0.7672], ["La", "8j", 0.2467, 0.3274, 0.7619], ["Au", "4g", 0, 0.3312, 0], ["Te", "2a", 0, 0, 0], ["Te", "2d", 0, 0.5, 0.5], ["Te", "4h", 0, 0.1589, 0.5]], "relaxed_in": "r²SCAN+rVV10", "before_relaxation": {"source": "a calculated one from the Alexandria database", "space_group": "C2/m", "cell": {"a": 7.773, "b": 13.459, "c": 7.995, "beta": 109.01}, "sites": [["La", "4i", 0.2657, 0, 0.7644], ["La", "8j", 0.2472, 0.3284, 0.7593], ["Au", "4g", 0, 0.3312, 0], ["Te", "2a", 0, 0, 0], ["Te", "2d", 0, 0.5, 0.5], ["Te", "4h", 0, 0.1595, 0.5]]}}, "values": {"formation_energy_eV_per_atom": -1.475, "energy_above_hull_meV_per_atom": 43, "cohesive_energy_eV_per_atom": 5.06, "band_gap_eV": 0.0, "states_at_fermi_level_per_eV_per_atom": 0.89, "unenhanced_sommerfeld_coefficient_mJ_per_K2_per_mol_of_atoms": 2.1, "density_g_per_cm3": 7.38, "volume_Å3_per_atom": 32.6, "magnetic_order": "none", "formation_energy_with_spin_orbit_eV_per_atom": -1.486, "band_gap_with_spin_orbit_eV": 0.0, "states_at_fermi_level_with_spin_orbit_per_eV_per_atom": 0.88, "dimensions_of_bonding": 3, "is_polar": false, "nearest_neighbours_Å": {"La–Au": 3.09, "La–Te": 3.2}, "neighbours": {"La1": "2 Au at 3.10 Å and 4 Te (1 at 3.20, 1 at 3.21 and 2 at 3.24 Å)", "La2": "2 Au at 3.09 and 3.10 Å and 4 Te at 3.22 to 3.30 Å", "Au": "6 La (2 at 3.09 and 4 at 3.10 Å) [octahedron, angles 86 to 93°]", "Te1": "6 La (2 at 3.21 and 4 at 3.22 Å) [TeLa₆ octahedron]", "Te2": "6 La (2 at 3.20 and 4 at 3.28 Å) [TeLa₆ octahedron, angles 85 to 95°]", "Te3": "6 La (4 at 3.24 and 2 at 3.30 Å) [TeLa₆ octahedron, angles 84 to 98°]"}, "lowest_mixture_of_other_formulas": [{"formula": "LaTe", "space_group": "Fm-3m", "share_of_atoms": 0.667, "formation_energy_eV_per_atom": -1.842, "structure_is_from": "the Materials Project"}, {"formula": "LaAu", "space_group": "Cmcm", "share_of_atoms": 0.333, "formation_energy_eV_per_atom": -0.87, "structure_is_from": "the Materials Project"}], "energy_above_that_mixture_meV_per_atom": 43}, "notes_on_the_results": {"notes": ["Through its 4 Te, each La shares edges with 5 La, and corners with 10 La (La–Te–La 84 to 180°). That count leaves out Au.", "No lower state came from starting with parallel or opposed spins. The first, coarse run had moments, which died in the relaxation."], "on_the_method": {"known_error": "On compounds with a large volume per atom in our tests, it missed measured formation enthalpies by 0.06 eV per atom and volumes by 1.7% on average. Its competing phases and elements may have used any of our builds. Put on one zero, their energies agreed within 0.13 meV per atom in nine of ten, but about one magnetic run in fifty ended in another state."}}, "run_times": {"relaxation_and_ground_state": ["The learned potential PET-MAD, first guess at the structure, which DFT may not use (12 atoms): 21 s on 4 vCPUs (AMD EPYC).", "Our DFT code, r²SCAN+rVV10 single point (12 atoms, 3×3×3 k-mesh, spin-polarised): 35 s on 4 vCPUs (AMD EPYC).", "Our DFT code, r²SCAN+rVV10 single point, 11 runs: from 7 s (12 atoms, 96 k-points, light settings) to 39 s (24 atoms, 48 k-points, spin-polarised, light settings) on 16 vCPUs (AMD EPYC), summing to 3.5 min.", "Our DFT code, r²SCAN+rVV10 relaxation, 2 runs (12 atoms, 96 k-points, spin-polarised, 5 steps): 50 to 54 s each on 16 vCPUs (AMD EPYC).", "Our DFT code, r²SCAN+rVV10 single point with band energies (12 atoms, 5×5×5 k-mesh, bands at 193 k-points): 30 s on 16 vCPUs (AMD EPYC).", "Our DFT code, r²SCAN+rVV10 single point with density of states (12 atoms, 63 k-points, 504-point k-mesh for the density of states): 24 s on 16 vCPUs (AMD EPYC).", "Our DFT code, r²SCAN+rVV10+SOC single point with density of states (12 atoms, 63 k-points, 504-point k-mesh for the density of states): 91 s on 16 vCPUs (AMD EPYC).", "Together these used 2.1 vCPU-hours."]}}